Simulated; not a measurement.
{"formula": "MnRhSe4", "space_group": "P2/m", "property": "electric field gradients and quadrupole couplings", "method": {"name": "r²SCAN+rVV10", "program": "dft", "known_error": "In our tests on 74 crystals, none a known magnet or with a U, 83 quadrupole couplings lay typically 10% from the measured ones, but small ones can be far off, and in four salts with nearly degenerate d orbitals Fe's Mössbauer splittings were mostly 1.6 to 3 times too large."}, "notes": ["The gradients are for atoms at rest. Vzz is the tensor's principal value of largest size. A coupling is the size of eQVzz/h, for the isotope's tabulated quadrupole moment Q (Stone, IAEA, INDC(NDS)-0833, 2021). A site's number counts its element's sites in the structure's order.", "The gradients are those of the magnetic state, whose order, uneven filling of the orbitals or slight distortion can give a site a gradient or an asymmetry that the structure's symmetry forbids. Where it makes a site's atoms differ, the largest is given. An NQR line leaves out the hyperfine field of that order, which would split it.", "The remaining notes are on the crystal's structure and ground state.", "Without a U, r²SCAN+rVV10 can turn an insulating sulfide or selenide with moments into a metal, as r²SCAN did GaV₄S₈ in our tests, though most such metals had no gap in HSE06 either.", "r²SCAN+rVV10 can give a metal moments that are too large, or that the real one lacks, and can choose the wrong order."], "caution": "Some of these results are doubtful; see the notes after them.", "values": {"sites": {"Mn": {"Vzz_1e21_V_per_m2": -1.2, "asymmetry": 0.97, "Vzz_axis": "along b", "isotope": "55Mn", "quadrupole_coupling_size_MHz": 9.6, "highest_NQR_line_MHz": 2.55}, "Rh": {"Vzz_1e21_V_per_m2": -3.1, "asymmetry": 0.37}, "Se1": {"Vzz_1e21_V_per_m2": 4.21, "asymmetry": 0.09}, "Se2": {"Vzz_1e21_V_per_m2": -5.54, "asymmetry": 0.23}}}, "structure": {"cell": {"a": 5.287, "b": 3.647, "c": 6.198, "beta": 90.08}, "sites": [["Mn", "1a", 0, 0, 0], ["Rh", "1f", 0, 0.5, 0.5], ["Se", "2m", 0.2552, 0, 0.6623], ["Se", "2n", 0.2531, 0.5, 0.1631]], "relaxed_in": "r²SCAN+rVV10", "starting_structure": "a calculated one from the Alexandria database"}, "ground_state": {"method": "r²SCAN+rVV10", "program": "dft", "energy_above_hull_meV_per_atom": 52, "magnetic_order": "antiferromagnetic"}, "notes_on_the_results": {"notes": ["At Mn, a coarser mesh of k-points changes the gradient by 5%.", "By Löwdin's projections, Mn's d orbitals hold 5.45 electrons, and dxy + dx²−y² − (dxz + dyz)/2 − dz² is −0.02, with z along the axis of Vzz. These counts move charge from anions to cations, so they compare only between sites with like neighbours, and to about 0.03 electron. A positive imbalance makes Vzz more positive, but uneven p orbitals, which aren't counted, often outweigh it.", "At Rh, Se1 and Se2, a coarser mesh of k-points may change the gradient by up to a quarter, or by 0.04 × 10²¹ V/m² where it is small.", "Where the asymmetry is near 1, Vzz's sign and axis say little."]}, "run_times": {"this_property": ["r²SCAN+rVV10 single point with electric field gradients, 2 runs (12 atoms, spin-polarised): 36 s (360 k-points) and 93 s (792 k-points) on 16 vCPUs (AMD EPYC).", "r²SCAN+rVV10 single point (12 atoms, 360 k-points, spin-polarised): 53 s on 16 vCPUs (AMD EPYC).", "Together these used 49 vCPU-minutes."]}}